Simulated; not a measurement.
{"formula": "ReTeSCl4", "space_group": "I-4", "property": "refractive index and optical absorption", "method": {"name": "r²SCAN+rVV10 by independent particles, moved to HSE06's gap, without excitons, local fields, phonons or spin–orbit coupling", "program": "dft", "known_error": "In our tests on three crystals of molecules or rare-gas atoms the refractive index was 6 to 9% too high, partly because their relaxed cells are denser than the measured ones."}, "notes": ["If p, d or f levels of Re and Te form a band edge, spin–orbit coupling mixes them, which can brighten a weak or forbidden transition, though not one that parity forbids.", "The onsets rest on HSE06's gap, which is too narrow in such crystals, and leave out excitons, which lower a real edge and so take back much of that error, or reverse it. In our two tests, that gap lay 0.3 and 0.4 eV above the measured edge of absorption.", "The remaining notes are on the crystal's structure and ground state.", "In a crystal of molecules, the gap in r²SCAN+rVV10 was typically 35 to 45% narrower than by G₀W₀ in our tests.", "With spin–orbit coupling a gap in r²SCAN+rVV10 is usually too narrow, so it needn't be nearer the real one than the gap without."], "caution": "Some of these results are doubtful; see the notes after them.", "values": {"refractive_index_at_long_wavelengths": 2.3, "electronic_permittivity": 5.3, "refractive_index_at_589_nm": 2.46, "refractive_index_at_589_nm_by_polarisation": {"across c": 2.48, "along c": 2.41}, "birefringence_at_long_wavelengths": 0.047, "birefringence_at_589_nm": 0.063, "abbe_number": 10, "onset_of_direct_absorption_at_1_per_μm_eV": 3.3, "onset_above_band_gap_eV": 0.0, "onset_of_direct_absorption_at_10_per_μm_eV": 3.33, "direct_absorption_at_589_nm_per_μm": 0, "efficiency_of_an_ideal_solar_cell_0.5_μm_thick_by_direct_absorption_percent": 2.3}, "structure": {"cell": {"a": 10.836, "c": 13}, "sites": [["Re", "8g", 0.0246, 0.1218, 0.0752], ["Te", "8g", 0.1892, 0.3006, 0.133], ["S", "8g", 0.0341, 0.1691, 0.9025], ["Cl", "8g", 0.0469, 0.1461, 0.2623], ["Cl", "8g", 0.0719, 0.6741, 0.0906], ["Cl", "8g", 0.1098, 0.7681, 0.5182], ["Cl", "8g", 0.13, 0.3073, 0.6796]], "relaxed_in": "r²SCAN+rVV10", "starting_structure": "a calculated one from the Materials Project"}, "ground_state": {"method": "r²SCAN+rVV10", "program": "dft", "energy_above_hull_meV_per_atom": 0, "magnetic_order": "none"}, "notes_on_the_results": {"notes": ["Every transition is moved up by 0.66 eV, which makes the least direct gap 3.30 eV, as in HSE06. That is also its band gap.", "The transition across r²SCAN+rVV10's least direct gap, at Γ, is weak: its Kane energy 2|p|²/m is 0.75 eV, as a mean over polarisations (1.1 across c and 0.00 along c). That is summed over the 2 transitions within about 0.03 eV of the lowest. The first transition at that point whose mean Kane energy is 1 eV or more lies 0.34 eV higher. But absorption is strong just above that gap, so the transition across the least direct gap doesn't describe the edge.", "The polarisations' onsets lie close together: their spread, from where one reaches 1 per μm to where all do, is 0.03 eV.", "Up to 10 eV, the mean ε₂, smoothed by 0.1 eV, has peaks of 6.0 at 3.7 eV, 9.1 at 5.5 eV, 4.9 at 7.4 eV and 3.2 at 9.1 eV.", "Spin–orbit coupling, which is left out, narrows the least direct gap by 0.30 eV, and may move the onsets by as much."]}, "run_times": {"this_property": ["HSE06 single point with band energies (28 atoms, 16 k-points, bands at 2 k-points): 44 s on 32 vCPUs (Intel Xeon).", "r²SCAN+rVV10 single point with independent-particle optics (28 atoms, 3×3×3 k-mesh, 286 bands, k·p interpolation between the k-points): 51 s on 16 vCPUs (Intel Xeon).", "r²SCAN+rVV10 single point with independent-particle optics (28 atoms, 3×3×3 k-mesh, 1 k-point for the optics, 79 empty bands): 48 s on 16 vCPUs (Intel Xeon).", "Together these used 50 vCPU-minutes."]}}